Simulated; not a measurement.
{"formula": "Ba3Ti2TaO9", "space_group": "P-3m1", "property": "orbital make-up of the electronic states", "method": {"name": "r²SCAN+U (U = 1.4 eV on Ti), with Löwdin's projections of the states", "program": "our DFT code", "known_error": "In our tests on eleven compounds of Cr to Ni, VASP's U, which acts on other orbitals than our DFT code's, gave the d states 1 to 9 points more of the valence edge, in one made the lowest empty state another band's, and moved the d states' centre up by up to 0.4 eV and the anion's p down by up to 0.6 in the five where those were compared, while another choice of orbitals often changes a share by 10 to 60% of itself."}, "notes": ["Our DFT code projects the states on free atoms' orbitals, made orthogonal by Löwdin's method, and our own script averages over energy, so counts and shares are approximate.", "A shell's centre is the mean energy of the middle 80% of its filled states, over all its element's atoms, and its marks are the means around their 10% and 90% points. Its count includes its share of the bonds, so a formally empty shell has one too.", "What a shell has below the lowest energy that is counted, as in the 2s bands of N, O and F, is left out, so its count can be short.", "Energies are from the Fermi level, and states are counted down to −12 eV, or −17 for Ba 5p. A shell may have gaps between its marks, so its centre is a mean and needn't be a level. Weight in a distant band can pull a mark far out, and the centre too.", "The U lowers the filled states of the shell that it acts on and raises the empty ones, so these figures depend on its size.", "Densities of states are of both spins, and are converged to about 5%, except beside narrow peaks and in dips. Those at the Fermi level are averaged over about 0.1 eV, so beside a steep edge they take in its tail.", "The rest of the states lies in shells that aren't named, such as most elements' outer s, or in no orbital, as between the atoms. Most metals' empty p shells aren't projected on, so their neighbours' counts and shares take in part of that weight.", "The empty d shell of Ba is projected on for the shares, and not for the counts.", "The d shell of Ba is wide enough to take in part of the neighbours' states, so its weight at the Fermi level can be too high.", "These states are calculated without spin–orbit coupling, which would split Ba 5p and Ta 5d.", "The remaining notes are on the crystal's structure and ground state.", "r²SCAN+U can choose the wrong magnetic order, or give one to a crystal that really has none.", "A U can give moments to a compound with one d electron that really has none, as it does the metal SrVO₃, and VO₂, whose ions really pair."], "caution": "The crystal's structure or ground state is in some doubt; see the notes after the results.", "structure": {"cell": {"a": 5.721, "c": 6.99}, "sites": [["Ba", "1a", 0, 0, 0], ["Ba", "2d", "1/3", "2/3", 0.3312], ["Ti", "2d", "1/3", "2/3", 0.8432], ["Ta", "1b", 0, 0, 0.5], ["O", "3e", 0.5, 0, 0], ["O", "6i", 0.1653, 0.8347, 0.6656]], "relaxed_in": "r²SCAN+U (U = 1.4 eV on Ti)", "starting_structure": "a guess, made by putting other elements into another crystal's structure, and relaxing or resizing it with learned potentials"}, "values": {"filled_shells": {"Ba 5p": {"electrons_per_atom": 5.9, "centre_eV": -13.16, "lower_mark_eV": -13.5, "upper_mark_eV": -11.4}, "Ti 3d": {"electrons_per_atom": 2.0, "centre_eV": -4.83, "lower_mark_eV": -6.9, "upper_mark_eV": -0.3}, "Ta 5d": {"electrons_per_atom": 2.4, "centre_eV": -6.31, "lower_mark_eV": -7.3, "upper_mark_eV": -4.4}, "O 2p": {"electrons_per_atom": 5.0, "centre_eV": -4.96, "lower_mark_eV": -6.8, "upper_mark_eV": -3.5}}, "states_at_the_fermi_level_per_eV_per_atom": 0.14, "mean_states_per_eV_per_atom_in_ranges_from_the_fermi_level": {"−1.5 to 0 eV": 0.044, "−0.3 to 0 eV": 0.13, "0 to 0.3 eV": 0.18, "0 to 1.5 eV": 0.35}, "shares_at_the_fermi_level_percent": {"Ti 3d": 81, "O 2p": 9, "Ta 5d": 7, "Ba 5d": 2, "the rest": 1}, "states_at_the_fermi_level_per_eV_per_atom_of_its_element": {"Ba 5d": 0.015, "Ti 3d": 0.85, "Ta 5d": 0.15, "O 2p": 0.021}}, "ground_state": {"method": "r²SCAN+U", "program": "our DFT code", "energy_above_hull_meV_per_atom": 3, "magnetic_order": "ferromagnetic", "kind_of_order_is_decided_in_this_method": false}, "notes_on_the_results": {"notes": ["Within 1.5 eV of the Fermi level the density of states, per eV and atom and averaged over about 0.1 eV, is highest (0.55) at +1.10 eV. It stays above half of that from +0.48 to +1.43 eV. Unaveraged, it is under 0.002, as in a gap or a very light band, from about −3.03 to −0.83 eV.", "The remaining notes are on the crystal's structure and ground state.", "The magnetic order is undecided, since the lowest states are too close to rank with confidence.", "The Ti ions lie on a symmetry axis and, by a rough count from the net moment, may have their d level partly filled, and no run started from a Jahn–Teller distortion that alternates from ion to ion. So r²SCAN+U could have missed a gap that needs such a distortion, or an order of the orbitals or charges.", "The electrons with a U may settle in several states, and this is the lowest that a search found in this cell.", "The ground state's Fermi level lies about 0.8 eV above a gap of about 2.2 eV, with 1 electron between them for every 15 atoms.", "The crystal comes out as a metal with its U, which suits insulators: a U favours moments, and an order of charges or orbitals that would open a gap can be missed."]}, "run_times": {"this_property": ["Our DFT code, r²SCAN+U single point with density of states, 2 runs (15 atoms, 245 k-points, 1,690-point k-mesh for the density of states, spin-polarised): 40 to 43 s each on 16 vCPUs (AMD EPYC).", "Of these, the runs added for the analysis of the shells (methods run: r²SCAN+U) used 11 vCPU-minutes.", "Of these, the runs added for the analysis of the Fermi level (methods run: r²SCAN+U) used 11 vCPU-minutes.", "A calculation may also rest on runs that weren't added for it."]}}